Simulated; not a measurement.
{"formula": "Cu2WS4", "space_group": "P-42m", "property": "phonon spectrum", "method": {"name": "harmonic phonons by finite displacements in r²SCAN+rVV10", "program": "The DFT code for the forces and phonopy 4.13 for the interpolation, with our own scripts for the force constants and sums", "known_error": "In our tests of r²SCAN on insulators without moments, the highest optical frequency at Γ, without any longitudinal shift, was typically 1.3% from the measured one (91 crystals) and the entropy at 298 K 1.2% (62), with nine in ten within about 6 and 4%, but one soft polar mode was 30% too low."}, "notes": ["The force constants are from frozen waves at 6 distinct wavevectors, on a superlattice that is at least 10 Å across.", "The LO–TO splitting is from Born charges and ε∞ found by perturbation theory with r²SCAN.", "The sums over the modes are given whether or not the crystal survives to each temperature, and leave out anharmonicity and thermal expansion.", "An instability between the calculated wavevectors could be missed, as could a weak one to a uniform strain.", "The Debye temperature is that of a Debye spectrum with the same mean frequency, and can lie far from the usual one, which rests on the sound waves.", "The dispersion's lines are in the reciprocal axes of the conventional cell, and run from Γ up to the wave that doubles the primitive cell. A point with * is interpolated, which is least sure for the lowest branches, and can make a real mode imaginary. At ζ = 0 the longitudinal modes have their shift for that direction.", "The values leave out spin–orbit coupling.", "The remaining notes are on the crystal's structure and ground state.", "r²SCAN+rVV10 puts Cu's and Ag's filled d levels too high, so such a compound's gap is typically 0.6 to 1.1 eV too narrow, and can close."], "caution": "Some of these results are doubtful; see the notes after them.", "values": {"has_imaginary_modes": false, "highest_frequency_cm-1": 460, "optical_frequencies_at_gamma_cm-1": [94, 101, 101, 107, 199, 199, 203, 203, 214, 235, 256, 275, 275, 303, 445, 445, 445, 460], "frequencies_at_zone_boundary_cm-1": {"Z": [29, 29, 50, 98, 100, 100, 111, 197, 197, 202, 202, 220, 227, 262, 275, 275, 298, 441, 441, 453, 458], "X": [42, 42, 64, 80, 93, 119, 128, 175, 199, 209, 212, 214, 229, 256, 275, 287, 291, 442, 444, 454, 459], "R": [46, 57, 58, 84, 90, 121, 130, 170, 199, 208, 208, 221, 223, 260, 276, 287, 289, 445, 448, 450, 458], "M": [49, 60, 73, 73, 122, 122, 135, 170, 171, 215, 218, 218, 229, 254, 281, 288, 288, 448, 448, 449, 458], "A": [51, 60, 60, 64, 124, 124, 136, 164, 169, 214, 214, 223, 225, 257, 279, 292, 292, 449, 449, 453, 459]}, "dispersion_cm-1": {"(ζ, 0, 0)": {"ζ = 0": [0, 0, 0, 94, 101, 101, 107, 199, 199, 203, 203, 214, 235, 256, 275, 275, 303, 445, 445, 456, 460], "ζ = 1/8*": [10, 16, 37, 91, 95, 103, 111, 197, 200, 203, 203, 215, 235, 256, 275, 276, 302, 444, 445, 456, 460], "ζ = 1/4*": [22, 30, 69, 81, 90, 108, 116, 192, 200, 204, 206, 215, 233, 256, 275, 279, 299, 443, 444, 455, 460], "ζ = 3/8*": [33, 41, 69, 83, 88, 118, 119, 182, 199, 208, 210, 215, 230, 256, 275, 284, 294, 442, 444, 455, 459], "ζ = 1/2": [42, 42, 64, 80, 93, 119, 128, 175, 199, 209, 212, 214, 229, 256, 275, 287, 291, 442, 444, 454, 459]}, "(ζ, ζ, 0)": {"ζ = 0": [0, 0, 0, 94, 101, 101, 107, 199, 199, 203, 203, 214, 235, 256, 275, 275, 303, 445, 445, 456, 460], "ζ = 1/8*": [17, 34, 45, 90, 94, 99, 115, 197, 198, 204, 204, 215, 234, 256, 275, 277, 301, 444, 445, 455, 460], "ζ = 1/4*": [35, 60, 79, 82, 89, 96, 125, 190, 190, 208, 210, 215, 232, 255, 277, 281, 295, 444, 446, 453, 459], "ζ = 3/8*": [51, 57, 76, 77, 110, 111, 133, 178, 179, 214, 216, 216, 230, 254, 279, 286, 290, 446, 448, 451, 458], "ζ = 1/2": [49, 60, 73, 73, 122, 122, 135, 170, 171, 215, 218, 218, 229, 254, 281, 288, 288, 448, 448, 449, 458]}, "(0, 0, ζ)": {"ζ = 0": [0, 0, 0, 94, 101, 101, 108, 199, 199, 203, 203, 215, 235, 256, 275, 275, 303, 445, 445, 451, 460], "ζ = 1/8*": [11, 11, 19, 95, 101, 101, 108, 198, 198, 203, 203, 215, 234, 257, 275, 275, 302, 444, 444, 451, 460], "ζ = 1/4*": [20, 20, 35, 96, 101, 101, 109, 198, 198, 202, 202, 216, 232, 259, 275, 275, 300, 443, 443, 452, 459], "ζ = 3/8*": [27, 27, 46, 98, 100, 100, 110, 197, 197, 202, 202, 218, 229, 261, 275, 275, 298, 442, 442, 452, 458], "ζ = 1/2": [29, 29, 50, 98, 100, 100, 111, 197, 197, 202, 202, 220, 227, 262, 275, 275, 298, 441, 441, 453, 458]}}, "density_of_states": {"bin_width_cm-1": 25, "percent_of_modes": [1, 5, 9, 9, 7, 3, 2, 8, 15, 5, 5, 14, 0, 0, 0, 0, 0, 10, 9]}, "mean_frequency_cm-1": 225, "mean_frequency_by_element_cm-1": {"Cu": 146, "W": 169, "S": 278}, "debye_temperature_of_the_mean_frequency_K": 431, "widest_gap_cm-1": 138, "branch_groups": [{"branches": 7, "range_cm-1": [0, 136], "kinetic_energy_percent": {"Cu": 46, "W": 28, "S": 26}}, {"branches": 6, "range_cm-1": [164, 235], "kinetic_energy_percent": {"S": 56, "Cu": 37}}, {"branches": 1, "range_cm-1": [254, 262], "kinetic_energy_percent": {"S": 80, "Cu": 20}}, {"branches": 3, "range_cm-1": [275, 303], "kinetic_energy_percent": {"S": 87, "Cu": 10}}, {"branches": 4, "range_cm-1": [441, 460], "kinetic_energy_percent": {"S": 85, "W": 13}}], "zero_point_energy_meV_per_atom": 41.8, "vibrational_free_energy_meV_per_atom": {"50 K": 41, "100 K": 38, "200 K": 21, "298 K": -6, "600 K": -127, "1000 K": -346}, "vibrational_entropy_J_per_K_mol_atoms": {"50 K": 3.8, "100 K": 10.2, "200 K": 21.5, "298 K": 29.9, "600 K": 46.2, "1000 K": 58.7}, "isochoric_heat_capacity_J_per_K_mol_atoms": {"50 K": 6.2, "100 K": 12.7, "200 K": 19.6, "298 K": 22.1, "600 K": 24.2, "1000 K": 24.7}, "isochoric_specific_heat_at_298_K_J_per_g_K": 0.352, "mean_on_site_force_constant_N_per_m": {"Cu": 102, "W": 526, "S": 177}, "rms_displacement_along_one_axis_at_298_K_Å": {"Cu": 0.125, "W": 0.093, "S": 0.116}, "rms_displacement_along_one_axis_at_0_K_Å": {"Cu": 0.051, "W": 0.032, "S": 0.053}, "rms_displacement_by_axis_at_298_K_Å": {"Cu": {"c": 0.152, "perpendicular to c": 0.11}, "W": {"c": 0.117, "perpendicular to c": 0.079}, "S": {"c": 0.13, "perpendicular to c": 0.108}}}, "structure": {"cell": {"a": 5.384, "c": 5.188}, "sites": [["Cu", "2e", 0.5, 0, 0], ["W", "1a", 0, 0, 0], ["S", "4n", 0.2394, 0.2394, 0.2487]], "relaxed_in": "r²SCAN+rVV10", "starting_structure": "a calculated one from the Materials Project"}, "ground_state": {"method": "r²SCAN+rVV10", "program": "dft", "energy_above_hull_meV_per_atom": 46, "magnetic_order": "none"}, "notes_on_the_results": {"notes": ["The optical frequencies at Γ are without the shift of the longitudinal modes, which takes none above the highest.", "The zone's boundary is listed only where a wave doubles the cell. The softest mode there has 41% of its kinetic energy on W, 32% on Cu and 28% on S, and moves the atoms mostly perpendicular to c.", "The displacements are rough, since they rest on long waves that slide layers, chains or molecules past one another.", "The remaining notes are on the crystal's structure and ground state.", "Another structure of this formula, a measured one (COD 7117863) in space group I-42m, lies 7 meV per atom below the crystal."]}, "run_times": {"this_property": ["r²SCAN+rVV10 single point, 9 runs (7 atoms, 192 k-points): 19 to 28 s each on 4 vCPUs (AMD EPYC), summing to 3.8 min.", "r²SCAN+rVV10 single point, 24 runs (14 atoms, 96 k-points): 12 to 25 s each on 16 vCPUs, summing to 5.9 min.", "r²SCAN DFPT permittivity and Born charges with their ground state (7 atoms, 96 k-points, further k-points of its own for the field's response): 28 s on 4 vCPUs (AMD EPYC).", "phonopy, phonon spectrum and thermal properties from given force constants (7 atoms): 2 s on 4 vCPUs (AMD EPYC).", "phonopy, phonon density of states from given force constants (7 atoms): 2 s on 4 vCPUs (AMD EPYC).", "phonopy, phonon dispersion from given force constants (7 atoms): 2 s on 4 vCPUs (AMD EPYC).", "Together these used 1.9 vCPU-hours."]}}